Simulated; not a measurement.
{"formula": "Ga4Sb3As", "space_group": "I-42m", "property": "point defect", "of": {"defect": "As vacancy"}, "method": {"name": "r²SCAN+rVV10 supercell at one k-point, searched from several starting structures in PBEsol, corrected for its size, and set against HSE06's band edges", "program": "VASP 6.6.1, with our DFT code for the band edges and the permittivity, and pydefect 0.10.1 for the correction", "known_error": "Seven anion vacancies' levels were 0.6 eV from measured ones on average; formation energies were 0.5 eV off for Schottky and Frenkel pairs, nearly all in halides, and a like calculation of neutral oxygen vacancies was 0.8 eV off."}, "notes": ["Charges from +3 to −3 were calculated, in a supercell of 48 atoms whose images lie 11.2 Å apart. There, at one mean-value k-point, away from Γ, VASP relaxed 21 defect structures with PBEsol, and then, with r²SCAN+rVV10, the best at each charge that the defect held. A relaxation stops, often at its first step in the second functional, once it is predicted to gain under 4 meV more in the first or 8 meV in the second, and that gain is counted. One that runs out of steps may have up to 50 meV left. The size correction (after Kumagai and Oba) uses a static permittivity of 14.6, from our DFT code's perturbation theory with r²SCAN. That functional gives this crystal a direct gap of only 0.52 eV, so the permittivity is a rough one, from a coarse k-mesh that avoids the points of high symmetry.", "The remaining notes are on the crystal's structure and ground state.", "Without spin–orbit coupling, a narrow gap in r²SCAN+rVV10 of a compound of Sb, Te, Hg or Tl can be too wide as well as too narrow.", "With spin–orbit coupling a gap in r²SCAN+rVV10 is usually too narrow, so it needn't be nearer the real one than the gap without."], "caution": "Some of these results are doubtful; see the notes after them.", "structure": {"cell": {"a": 5.991, "c": 11.97}, "sites": [["Ga", "8i", 0.2371, 0.2371, 0.3794], ["Sb", "2a", 0, 0, 0], ["Sb", "4d", 0, 0.5, 0.25], ["As", "2b", 0, 0, 0.5]], "relaxed_in": "r²SCAN+rVV10", "starting_structure": "a calculated one from the Open Quantum Materials Database"}, "values": {"host_band_gap_eV": 0.87, "stable_charges": [1, -1, -3], "transition_levels": [{"charges": "+1/-1", "above_valence_band_eV": 0.28, "below_conduction_band_eV": 0.59}, {"charges": "-1/-3", "above_valence_band_eV": 0.84, "below_conduction_band_eV": 0.04}], "formation_energy_with_fermi_level_at_valence_band_top_eV": {"+1": 2.18, "0": 2.71, "-1": 2.75, "-2": 3.75, "-3": 4.42}, "formation_energy_with_fermi_level_in_mid_gap_eV": 2.31, "growth_for_these_energies": {"favours_the_defect": "most", "chemical_potentials_from_elements_at_0_K_eV": {"As": -0.88}, "in_equilibrium_with": ["the phases into which the crystal would decompose, in its place", "elemental Ga", "solid GaSb from the Materials Project"]}, "opposite_growth": {"chemical_potentials_from_elements_at_0_K_eV": {"As": -0.47}, "in_equilibrium_with": ["the phases into which the crystal would decompose, in its place", "elemental Sb", "solid GaAs from the Materials Project"], "adds_to_formation_energy_eV": 0.41}, "capture_of_a_carrier": {"charge_before": 0, "captures": "hole", "zero_phonon_line_eV": 0.53, "relaxation_energy_eV": 0.17, "mean_phonon_energy_meV": 13, "huang_rhys_factor": 13.2, "classical_barrier_to_nonradiative_capture_eV": 0.19, "emission_peak_if_radiative_eV": 0.36, "emission_width_at_300_K_eV": 0.22}}, "ground_state": {"method": "r²SCAN+rVV10", "program": "our DFT code", "energy_above_hull_meV_per_atom": 15, "magnetic_order": "none"}, "notes_on_the_results": {"notes": ["Aligned by the mean electrostatic potential, HSE06's valence-band top lies 0.14 eV below r²SCAN+rVV10's, and its conduction-band bottom 0.23 eV above r²SCAN+rVV10's, whose gap is 0.50 eV with the supercell's settings. These values leave out spin–orbit coupling, which narrows the ground state's gap by 0.19 eV. Unless it is said below, a deep level stays put while those edges move, so its depth changes by that edge's shift.", "The level (+1/−1) takes more than one electron at once (negative U), and there the charge 0 lies 0.24 eV higher. The level (−1/−3) takes more than one electron at once (negative U), and there the charge −2 lies 0.17 eV higher.", "At a charge of +1, its 4 nearest Ga (at first 2.47 Å away) move by up to 0.5 Å outwards and 0.7 Å inwards. At a charge of −1, its 4 nearest Ga (at first 2.47 Å away) move about 0.45 Å inwards. At a charge of −3, its 4 nearest Ga (at first 2.47 Å away) move about 0.65 Å inwards.", "These energies put the crystal 15 meV per atom above its competing phases of other formulas, which is within the functional's error, so it is taken as level with them, which narrows the chemical potentials' range or fixes them.", "At a charge of 0 the defect can capture a hole from the valence-band top, which frees 0.53 eV. The atoms then move, by 5.9 amu^½ Å in mass-weighted distance, and give 0.17 eV to phonons, so the emission peaks at 0.36 eV. By the forces that set off that motion, the phonons' mean energy is 13 meV, and so the Huang–Rhys factor is 13. That makes the band 0.11 eV wide at half its height in the cold, and 0.22 eV at 300 K. The two states' parabolas cross 0.19 eV up, which is the classical barrier to capture without light. Any error in HSE06's gap passes into these energies. This capture is at the level (+1/0), 0.53 eV above the valence-band top and 0.35 eV below the conduction-band bottom. That isn't among the levels above, since the state at a charge of 0 misses being stable by 0.24 eV where it comes nearest. In that state, with one unpaired electron and 35% of the atoms' spin on two Ga, its 4 nearest Ga (at first 2.47 Å away) move by up to 0.4 Å outwards and 0.6 Å inwards. Stiff modes rule the phonons' mean energy, so the Huang–Rhys factor is a lower bound. In our tests in GaN, this method's emission peaks were 0.15 to 0.9 eV too low.", "That near the conduction-band bottom, and at so high a charge, (−1/−3) may not lie in the gap at all, given the error of the correction for the cell's size.", "The level (−1/−3) lies inside r²SCAN's own conduction band, and would leave the gap if it moved with that edge to HSE06's."]}, "run_times": {"this_property": ["Our DFT code, r²SCAN single point, 2 runs (8 atoms): 8 s (75 k-points) and 8 s (200 k-points) on 4 vCPUs (Intel Xeon 6975P-C).", "Our DFT code, r²SCAN single point with band energies, 3 runs (8 atoms): from 7 s (147 k-points, bands at 3 k-points) to 19 s (147 k-points, bands at 70 k-points) on 4 vCPUs, summing to 34 s.", "Our DFT code, HSE06 single point with band energies (8 atoms, 75 k-points, bands at 1 k-point): 43 s on 16 vCPUs (AMD EPYC).", "Our DFT code, r²SCAN DFPT permittivity and Born charges with their ground state (8 atoms, 75 k-points): 12 min on 4 vCPUs (AMD EPYC).", "Our DFT code, r²SCAN DFPT Γ-point phonons with their ground state (8 atoms, 75 k-points): 5.8 min on 16 vCPUs (AMD EPYC).", "pydefect, finite-size charge corrections, 24 runs: 2 to 3 s each on 4 vCPUs, summing to 53 s.", "Its runs, timed or not, include those on the perfect crystal, and any on an element, but not those behind its hull of competing phases."]}}